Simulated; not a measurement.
{"formula": "CaPr2B10O19", "space_group": "C2", "property": "band gap", "method": {"name": "HSE06, without phonons or spin–orbit coupling", "program": "our DFT code"}, "notes": ["Real 4f levels can lie within the gap, and absorb light below it.", "Coordinates of k are in the reciprocal axes of the conventional cell.", "The remaining notes are on the crystal's structure and ground state.", "Pr is calculated as trivalent, with its 4f electrons held in the core, so their moment and levels are left out. Its PAW file is pslibrary's, regenerated with an added f projector that was set by agreement with VASP.", "Pr's filled 4f level can really lie above the anions' bands, and narrow the gap greatly. Pr₂O₃'s measured optical gap is 3.9 eV (quoted by Boust et al., arXiv:2110.00400), while in our test HSE06 gave 5.3 with Pr's 4f shell frozen."], "values": {"band_gap_eV": 7.53, "gap_type": "direct", "valence_top_at": "Γ", "conduction_bottom_at": "Γ", "least_direct_gap_eV": 7.53}, "structure": {"cell": {"a": 10.972, "b": 6.545, "c": 9.095, "beta": 91.59}, "sites": [["Ca", "2a", 0, -0.006, 0], ["Pr", "4c", 0.1602, 0.1762, 0.6412], ["B", "4c", 0.0404, 0.5019, 0.3406], ["B", "4c", 0.0688, 0.8711, 0.3744], ["B", "4c", 0.1132, 0.7394, 0.7706], ["B", "4c", 0.1748, 0.192, 0.2938], ["B", "4c", 0.2323, 0.2004, 0.0291], ["O", "2b", 0, 0.9447, 0.5], ["O", "4c", 0.0136, 0.8883, 0.754], ["O", "4c", 0.0713, 0.532, 0.7214], ["O", "4c", 0.0725, 0.3019, 0.3706], ["O", "4c", 0.1138, 0.6568, 0.3881], ["O", "4c", 0.1455, 0.179, 0.1379], ["O", "4c", 0.1476, 0.7329, 0.9272], ["O", "4c", 0.1806, 0.9914, 0.3663], ["O", "4c", 0.1922, 0.1798, 0.8898], ["O", "4c", 0.2141, 0.8062, 0.6802]], "relaxed_in": "r²SCAN", "starting_structure": "a calculated one from the Open Quantum Materials Database"}, "ground_state": {"method": "r²SCAN", "program": "our DFT code", "energy_above_hull_meV_per_atom": 0, "band_gap_eV": 6.41, "magnetic_order_without_4f_moments": "none"}, "notes_on_the_results": {"notes": ["The conduction bands are as low at the zone-boundary point k = (0, 0, 0.5), to within 0.01 eV."], "on_the_method": {"known_error": "In our tests on 19 crystals other than halides to which it gave over 6 eV, HSE06 missed the measured gap, mostly an edge of absorption, by 0.65 eV on average, and was usually too narrow."}}, "run_times": {"this_property": ["Our DFT code, HSE06 single point with band energies (32 atoms, 18 k-points, bands at 6 k-points): 4.0 min on 16 vCPUs (Intel Xeon)."]}}